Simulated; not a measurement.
{"formula": "Mg(NO3)2", "space_group": "Pa-3", "property": "electronic permittivity and Born charges", "method": {"name": "HSE06 perturbation theory, with the ions held, on the structure from r²SCAN", "program": "dft", "known_error": "In our tests of HSE06 on 19 crystals without moments, the electronic permittivity was typically 2% from the measured one, and at worst 35% too low."}, "notes": ["The indices and the reflectance, at normal incidence, hold well below the gap and above the vibrations, and the polarisability is by Clausius and Mossotti's relation.", "Tensors have x along a and y in the plane of a and b, and a Born tensor is that of the atom at its site's listed position, with a row for each direction of the field.", "The structure's stability wasn't tested in HSE06.", "The remaining notes are on the crystal's structure and ground state.", "The gap in r²SCAN is typically 20 to 30% too narrow, by our tests."], "structure": {"cell": {"a": 7.552}, "sites": [["Mg", "4a", 0, 0, 0], ["N", "8c", 0.3227, 0.3227, 0.3227], ["O", "24d", 0.0617, 0.705, 0.3243]], "relaxed_in": "r²SCAN", "starting_structure": "a calculated one from the Materials Project"}, "values": {"electronic_permittivity": 2.32, "refractive_index": 1.52, "principal_refractive_indices": [1.524, 1.524, 1.524], "birefringence": 0.0, "reflectance_below_the_gap": 0.043, "electronic_polarisability_Å3_per_formula_unit": 7.86, "electronic_permittivity_tensor": [[2.32, 0, 0], [0, 2.32, 0], [0, 0, 2.32]], "born_charges_e": [{"site": "Mg", "mean": 2.44, "tensor": [[2.44, -0.02, -0.3], [-0.3, 2.44, -0.02], [-0.02, -0.3, 2.44]]}, {"site": "N", "mean": 2.1, "tensor": [[2.1, -0.71, -1.1], [-1.1, 2.1, -0.71], [-0.71, -1.1, 2.1]]}, {"site": "O", "mean": -1.11, "tensor": [[-1.21, -0.76, -0.01], [-0.85, -1.45, 0.28], [0.03, 0.3, -0.66]]}]}, "ground_state": {"method": "r²SCAN", "program": "dft", "energy_above_hull_meV_per_atom": 0, "magnetic_order": "none"}, "notes_on_the_results": {"notes": ["The remaining notes are on the crystal's structure and ground state.", "An estimate puts this formula's other structure higher. It rests on a stored DFT result in the DFT code's r²SCAN+rVV10, shifted by a fit to the scale of the DFT code's r²SCAN. Only the shift depends on a structure that a learned potential relaxed."]}, "run_times": {"this_property": ["HSE06 single point (36 atoms, 2×2×2 k-mesh): 35 s on 16 vCPUs (Intel Xeon).", "HSE06 DFPT permittivity and Born charges with their ground state (36 atoms, 2×2×2 k-mesh, further k-points of its own for the field's response): 39 s on 16 vCPUs (Intel Xeon).", "Together these used 20 vCPU-minutes."]}}